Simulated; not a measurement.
{"formula": "Sc3CoAg", "space_group": "Fmmm", "property": "magnetic ground state among collinear orders", "method": {"name": "r²SCAN", "program": "dft", "known_error": "On metals of V to Ni other than oxides and halides in our tests, it told rightly whether a magnet has a net moment or is an antiferromagnet in 82 of 96, made strong magnets' net moments 14% too large on average, and gave moments to 13 of 22 that have no magnetic order. Its competing phases and elements may have used any of our builds. Put on one zero, their energies agreed within 0.13 meV per atom in nine of ten, but about one magnetic run in fifty ended in another state."}, "notes": ["The moments are spins alone, and a site's is that within a sphere whose radius is about 0.4 of its atom's shortest bond.", "r²SCAN puts the magnetic metals Cr, Fe and Co too low in energy beside many of their compounds, so one that has been made can seem unstable, most of all where that element is among its competing phases.", "Plain r²SCAN's moments in the antiferromagnetic metals that we tested were about right where the measured ones are large, but 1 to 2 μB too high where those are about 2 μB or less. Plain r²SCAN also gives moments, small or large, to many metals that have no magnetic order."], "caution": "Some of these results are doubtful; see the notes after them.", "structure": {"cell": {"a": 5.851, "b": 9.012, "c": 14.705}, "sites": [["Sc", "8i", 0, 0, 0.1998], ["Sc", "16m", 0, 0.1924, 0.3905], ["Co", "8f", 0.25, 0.25, 0.25], ["Ag", "8g", 0.2224, 0, 0]], "relaxed_in": "r²SCAN", "starting_structure": "a calculated one from the Alexandria database"}, "values": {"magnetic_order": "antiferromagnetic", "kind_of_order_is_decided_in_this_method": true, "net_moment_μB_per_formula_unit": 0.0, "site_moments_μB": {"Co": [0.63, -0.63]}, "list_of_orders": [{"order": "the ground state's order (spins opposed in all of the Co–Co pairs at 2.91 Å, none at 4.53 Å and none at 7.33 Å)", "energy_meV_per_magnetic_atom": -6.2}, {"order": "spins opposed in all of the Co–Co pairs at 2.91 Å, none at 4.53 Å and all at 7.33 Å (0.5 μB on Co)", "energy_meV_per_magnetic_atom": -2.2}, {"order": "parallel spins (0.3 μB on Co)", "energy_meV_per_magnetic_atom": 0}, {"order": "spins opposed in all of the Co–Co pairs at 2.91 Å, all at 4.53 Å and none at 7.33 Å (0.2 μB on Co)", "energy_meV_per_magnetic_atom": 1.4}]}, "ground_state": {"method": "r²SCAN", "program": "dft", "energy_above_hull_meV_per_atom": 76}, "notes_on_the_results": {"notes": ["By their coarse meshes of k-points, the list's energies can be several meV off.", "Spins are opposed in all of the Co–Co pairs at 2.93 Å. The spins form alternating (100) layers, 2.9 Å apart. DFT often gives a metal weak moments that the real one lacks, so this one's may not be real.", "This is the lowest state found from ten collinear starts. The list's distances and energies, per Co, are from rougher runs with fewer k-points, on the structure relaxed from parallel spins. With the two compared states relaxed and with the full k-points, this state lies 7.2 meV per Co below the state whose large Co spins are parallel. The list leaves out further states, from +1.6 up."]}}